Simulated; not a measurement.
{"formula": "Y2ScZn3", "space_group": "P-3m1", "property": "orbital make-up of the electronic states", "method": {"name": "r²SCAN, with Löwdin's projections of the states", "program": "our DFT code", "known_error": "In our tests on 61 crystals, our DFT code and VASP agreed within 0.05 eV on a centre and 1 point on a share nine times in ten, but another choice of orbitals often changes a share by 10 to 60% of itself, and typically moves a centre by 0.1 eV, or by 0.3 for an early metal's d and 0.7 for a metal's p."}, "notes": ["Our DFT code projects the states on free atoms' orbitals, made orthogonal by Löwdin's method, and our own script averages over energy, so counts and shares are approximate.", "A shell's centre is the mean energy of the middle 80% of its filled states, over all its element's atoms, and its marks are the means around their 10% and 90% points. Its count includes its share of the bonds, so a formally empty shell has one too.", "In our tests against measurement (in arXiv:1505.05245 and arXiv:2007.11150), r²SCAN put the d states of Zn and Cd 1.6 to 3.2 eV too high.", "Energies are from the Fermi level, and states are counted down to −17 eV. A shell may have gaps between its marks, so its centre is a mean and needn't be a level. Weight in a distant band can pull a mark far out, and the centre too.", "Densities of states are of both spins, and are converged to about 5%, except beside narrow peaks and in dips. Those at the Fermi level are averaged over about 0.1 eV, so beside a steep edge they take in its tail.", "The rest of the states lies in shells that aren't named, such as most elements' outer s, or in no orbital, as between the atoms. Most metals' empty p shells aren't projected on, so their neighbours' counts and shares take in part of that weight.", "The d shells of Y and Sc are wide enough to take in part of the neighbours' states, so their weight in the filled states and at the Fermi level can be too high."], "caution": "The crystal's structure or ground state is in some doubt; see the notes after the results.", "values": {"filled_shells": {"Y 4d": {"electrons_per_atom": 2.7, "centre_eV": -1.78, "lower_mark_eV": -4.8, "upper_mark_eV": -0.2}, "Sc 3d": {"electrons_per_atom": 1.9, "centre_eV": -1.44, "lower_mark_eV": -4.3, "upper_mark_eV": -0.2}, "Zn 3d": {"electrons_per_atom": 9.9, "centre_eV": -7.2, "lower_mark_eV": -7.3, "upper_mark_eV": -7.1}}, "states_at_the_fermi_level_per_eV_per_atom": 0.82, "mean_states_per_eV_per_atom_in_ranges_from_the_fermi_level": {"−1.5 to 0 eV": 0.69, "−0.3 to 0 eV": 0.77, "0 to 0.3 eV": 0.88, "0 to 1.5 eV": 0.75}, "shares_at_the_fermi_level_percent": {"Y 4d": 51, "Sc 3d": 27, "Zn 3d": 1, "the rest": 21}, "states_at_the_fermi_level_per_eV_per_atom_of_its_element": {"Y 4d": 1.25, "Sc 3d": 1.33, "Zn 3d": 0.02}}, "structure": {"cell": {"a": 4.935, "c": 6.052}, "sites": [["Y", "2d", "1/3", "2/3", 0.3182], ["Sc", "1a", 0, 0, 0], ["Zn", "1b", 0, 0, 0.5], ["Zn", "2d", "1/3", "2/3", 0.8319]], "relaxed_in": "r²SCAN", "starting_structure": "a calculated one from the Alexandria database"}, "ground_state": {"method": "r²SCAN", "program": "our DFT code", "energy_above_hull_meV_per_atom": 15, "magnetic_order": "none"}, "notes_on_the_results": {"notes": ["Within 1.5 eV of the Fermi level the density of states, per eV and atom and averaged over about 0.1 eV, is highest (1.23) at +1.10 eV. Within 1.5 eV of the Fermi level it is lowest (0.24) at +0.80 eV.", "The remaining notes are on the crystal's structure and ground state.", "Another structure of this formula, one from Alexandria in space group P4/mmm, lies 6 meV per atom below the crystal."]}, "run_times": {"this_property": ["Our DFT code, r²SCAN single point with density of states (6 atoms, 384 k-points, 2,475-point k-mesh for the density of states): 11 s on 16 vCPUs (AMD EPYC)."]}}